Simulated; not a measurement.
{"series": "Capture at the levels of H_i in quartz-type GeO₂", "what_changes": "the charge", "about": "These values are gathered from the members' own records, and the series may have further members that aren't given here. A pair of members is compared in the methods that have both. The methods disagree on it if two put it in opposite orders, each by more than any stated margin, and it's otherwise too close to tell if one is within that margin. Signs are counted likewise. A percentage is null where the mean size is within the margin. Agreement between methods doesn't show that they're right.", "quantities": [{"quantity": "the level above the valence band, in eV", "methods_and_checks": ["DFT, in supercells of 120 to 224 sites, with the screened hybrid HSE06, r²SCAN with 1/ε∞ of exact exchange (DD-r²SCAN), the middle-range hybrid HISS and plain r²SCAN. Each has its own band edges and its own curves, along the line between the two charges' minima. A small v is a vacancy. HSE06's levels passed their lab check, missing 55 measured ones, mostly in Si, Ge and GaN, by 0.13 eV on average (10% of the gap), while HISS's and r²SCAN's failed it. HSE06's differences within a host missed by 0.14 eV, nearly their own mean size, its only three in oxides were about 0.4 eV too shallow, and no gate oxide or silicon nitride was checked."], "members": [{"member": "(+1/0)", "note": "0 is never the stable charge. Its own record has further notes.", "HSE06": 5.19, "DD-r²SCAN": 6.51, "HISS": 6.07, "r²SCAN": 4.15}, {"member": "(0/-1)", "note": "0 is never the stable charge. Its own record has further notes.", "HSE06": 4.44, "DD-r²SCAN": 5.81, "HISS": 5.22, "r²SCAN": 3.51}], "agreement": {"margin": 0.03, "all methods": {"on_each_member's_sign": {"agree": 2, "disagree": 0}, "on_each_pair's_order": {"disagree": 0}}, "DD-r²SCAN against HSE06": {"on_each_member's_sign": {"agree": 2, "disagree": 0}, "on_each_pair's_order": {"disagree": 0}, "mean_difference": 1.34, "mean_absolute_difference_as_percent_of_the_mean_size": 27.9, "mean_absolute_difference_in_changes_between_members_as_percent_of_their_mean_size": 6.7}, "HISS against HSE06": {"on_each_member's_sign": {"agree": 2, "disagree": 0}, "on_each_pair's_order": {"disagree": 0}, "mean_difference": 0.83, "mean_absolute_difference_as_percent_of_the_mean_size": 17.2, "mean_absolute_difference_in_changes_between_members_as_percent_of_their_mean_size": 13.3}, "r²SCAN against HSE06": {"on_each_member's_sign": {"agree": 2, "disagree": 0}, "on_each_pair's_order": {"disagree": 0}, "mean_difference": -0.985, "mean_absolute_difference_as_percent_of_the_mean_size": 20.5, "mean_absolute_difference_in_changes_between_members_as_percent_of_their_mean_size": 14.7}}}, {"quantity": "the mean of the two charges' relaxation energies, in eV", "methods_and_checks": ["DFT, in supercells of 120 to 224 sites, with the screened hybrid HSE06, r²SCAN with 1/ε∞ of exact exchange (DD-r²SCAN), the middle-range hybrid HISS and plain r²SCAN. Each has its own band edges and its own curves, along the line between the two charges' minima. A small v is a vacancy. These missed their lab check: 20 in HSE06, mostly in GaN, were too large by 0.17 eV on average (53% of their mean), as an offset and not a factor, though changes within a host were good to 28%."], "members": [{"member": "(+1/0)", "note": "0 is never the stable charge. Its own record has further notes. HSE06's, DD-r²SCAN's, HISS's and r²SCAN's rest on an extended curve.", "r²SCAN": 2.04}, {"member": "(0/-1)", "note": "0 is never the stable charge. Its own record has further notes. r²SCAN's rests on an extended curve.", "HSE06": 2.17, "DD-r²SCAN": 2.49, "HISS": 2.5, "r²SCAN": 1.93}]}, {"quantity": "the classical barrier to capturing an electron, in eV, where the level is in the gap and the curves give one under 2.5", "methods_and_checks": ["DFT, in supercells of 120 to 224 sites, with the screened hybrid HSE06, r²SCAN with 1/ε∞ of exact exchange (DD-r²SCAN), the middle-range hybrid HISS and plain r²SCAN. Each has its own band edges and its own curves, along the line between the two charges' minima. A small v is a vacancy. These missed their lab check: half of 16 in HSE06 were 0.12 to 2.3 eV where the measured activation energy is under 0.09, so a high one doesn't show that the real capture is slow."], "members": [{"member": "(+1/0)", "note": "0 is never the stable charge. Its own record has further notes. HSE06's, DD-r²SCAN's, HISS's and r²SCAN's rest on an extended curve."}, {"member": "(0/-1)", "note": "0 is never the stable charge. Its own record has further notes.", "DD-r²SCAN": 0.0, "HISS": 0.05}]}, {"quantity": "the classical barrier to capturing a hole, in eV, where the level is in the gap and the curves give one under 2.5", "methods_and_checks": ["DFT, in supercells of 120 to 224 sites, with the screened hybrid HSE06, r²SCAN with 1/ε∞ of exact exchange (DD-r²SCAN), the middle-range hybrid HISS and plain r²SCAN. Each has its own band edges and its own curves, along the line between the two charges' minima. A small v is a vacancy. These missed their lab check: half of 16 in HSE06 were 0.12 to 2.3 eV where the measured activation energy is under 0.09, so a high one doesn't show that the real capture is slow."], "members": [{"member": "(+1/0)", "note": "0 is never the stable charge. Its own record has further notes."}, {"member": "(0/-1)", "note": "0 is never the stable charge. Its own record has further notes. HSE06's and r²SCAN's rest on an extended curve."}]}]}